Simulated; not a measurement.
{"formula": "AgCu3O2", "space_group": "R-3m", "property": "point defect", "of": {"defect": "interstitial H"}, "method": {"name": "r²SCAN supercell at one k-point, searched from several starting structures in PBEsol, corrected for its size, and set against HSE06's band edges", "program": "VASP 6.6.1, with our DFT code for the band edges and the permittivity, and pydefect 0.10.1 for the correction"}, "notes": ["Charges from +1 to −1 were calculated, in a supercell of 54 atoms whose images lie 9.8 Å apart. There, at one mean-value k-point, away from Γ, VASP relaxed eleven defect structures with PBEsol, and then, with r²SCAN, the best at each charge that the defect held. A relaxation stops, often at its first step in the second functional, once it is predicted to gain under 4 meV more in the first or 8 meV in the second, and that gain is counted. One that runs out of steps may have up to 50 meV left. The size correction (after Kumagai and Oba) uses a static permittivity of 7.6 to 10.5 by axis.", "The remaining notes are on the crystal's structure and ground state.", "r²SCAN binds monovalent Cu in oxides too weakly against divalent Cu and the metal, by about 0.1 eV for each Cu atom in our test against measurement. So it makes Cu₂O unstable against CuO and Cu, though the real one is stable.", "r²SCAN puts Cu's and Ag's filled d levels too high, so such a compound's gap is typically 0.8 to 1.5 eV too narrow, and can close."], "caution": "Some of these results are doubtful; see the notes after them.", "values": {"host_band_gap_eV": 1.95, "stable_charges": [1, 0, -1], "transition_levels": [{"charges": "+1/0", "above_valence_band_eV": 1.39, "below_conduction_band_eV": 0.56}, {"charges": "0/-1", "above_valence_band_eV": 1.61, "below_conduction_band_eV": 0.34}], "formation_energy_with_fermi_level_at_valence_band_top_eV": {"+1": 0.35, "0": 1.74, "-1": 3.35}, "formation_energy_with_fermi_level_in_mid_gap_eV": 1.33, "growth_for_these_energies": {"favours_the_defect": "most", "chemical_potentials_from_elements_at_0_K_eV": {"H": -0.8}, "in_equilibrium_with": ["the phases into which the crystal would decompose, in its place", "elemental Cu", "solid CuO from the Materials Project", "solid H₂O from the Materials Project"]}, "unpaired_electrons": {"+1": 0, "0": 1, "-1": 0}, "capture_of_a_carrier": {"charge_before": 0, "captures": "hole", "zero_phonon_line_eV": 1.39, "relaxation_energy_eV": 0.08, "mean_phonon_energy_meV": null, "huang_rhys_factor": null, "classical_barrier_to_nonradiative_capture_eV": null, "emission_peak_if_radiative_eV": 1.31, "emission_width_at_300_K_eV": 0.15}}, "structure": {"cell": {"a": 5.671, "c": 9.123}, "sites": [["Ag", "3a", 0, 0, 0], ["Cu", "9e", 0.5, 0, 0], ["O", "6c", 0, 0, 0.2457]], "relaxed_in": "r²SCAN", "starting_structure": "a calculated one from the Open Quantum Materials Database"}, "ground_state": {"method": "r²SCAN", "program": "our DFT code", "energy_above_hull_meV_per_atom": 77, "magnetic_order": "none"}, "notes_on_the_results": {"notes": ["Aligned by the mean electrostatic potential, HSE06's valence-band top lies 0.75 eV below r²SCAN's, and its conduction-band bottom 0.30 eV above r²SCAN's, whose gap is 0.91 eV with the supercell's settings. Unless it is said below, a deep level stays put while those edges move, so its depth changes by that edge's shift.", "At a charge of +1, it has 1 O at 1.00 Å. At a charge of 0, with one unpaired electron and 57% of the atoms' spin on six Cu and one Ag, it has 1 O at 1.02 Å. At a charge of −1, it has 1 Cu at 1.53 Å, and one Cu atom has moved 1.0 Å towards it.", "These energies put the crystal 77 meV per atom above its competing phases of other formulas, so it is taken as level with them, which narrows the chemical potentials' range or fixes them. From H₂ gas at 1000 K and 1 bar, whatever else that would form, H⁺ costs 0.27 eV with the Fermi level at the valence-band top.", "At a charge of 0 the defect can capture a hole from the valence-band top, which frees 1.39 eV. The atoms then move, by 0.8 amu^½ Å in mass-weighted distance, and give 0.08 eV to phonons, so the emission peaks at 1.31 eV. Of that relaxation, 0.04 eV is the correction for the cell's size, mostly for the ions' polarisation beyond it. The motion and its forces are only those within the cell. They relax too little within the cell for the phonons' energy to be told from noise, but by a classical estimate the band is 0.15 eV wide at half its height at 300 K. As it came, that energy is 184 meV, for a Huang–Rhys factor of 0.4, which is only for information. The two states' parabolas cross 5.6 eV up, which is the classical barrier to capture without light. Any error in HSE06's gap passes into these energies. With so little relaxation the barrier can't be told from noise either. In our tests in GaN, this method's emission peaks were 0.15 to 0.9 eV too low.", "H₂ and O₂ are taken as no richer than at 1000 K and 1 bar, and all else is at 0 K. Steam and hydrogen's other gaseous compounds are counted only as solids at 0 K, so in a crystal that hydrogen reduces easily the true formation energy is higher. No growth is in equilibrium with so unstable a crystal. Its own atoms' chemical potentials are on average 0.08 eV higher than those that are used, and one element's may be many times that, which would shift the formation energies, but not the levels.", "The charge 0 is stable by only 0.11 eV, which is within this method's error, so it may not be stable at all. Only its likeliest places were calculated, so a lower one may have been missed. Only the nearest neighbours are listed, so longer bonds may be left out.", "The remaining notes are on the crystal's structure and ground state.", "The crystal's relaxation moved far from the starting structure."], "on_the_method": {"known_error": "This sort of defect wasn't checked systematically, but donors' levels deeper than 0.1 eV were 0.4 eV from measured ones on average, and anion vacancies' 0.6 eV; formation energies were 0.5 eV off for Schottky and Frenkel pairs, nearly all in halides, and a like calculation of neutral oxygen vacancies was 0.8 eV off."}}, "run_times": {"this_property": ["Our DFT code, r²SCAN single point (6 atoms, 5×5×5 k-mesh): 5 s on 4 vCPUs (Intel Xeon).", "Our DFT code, HSE06 single point with band energies (6 atoms, 175 k-points, bands at 4 k-points): 43 s on 16 vCPUs (AMD EPYC).", "Our DFT code, r²SCAN single point with band energies (6 atoms, 200 k-points, bands at 4 k-points): 5 s on 4 vCPUs (Intel Xeon).", "Our DFT code, r²SCAN DFPT Γ-point phonons, permittivity and Born charges with their ground state (6 atoms, 7×7×7 k-mesh, further k-points of its own for the field's response): 22 s on 16 vCPUs (AMD EPYC).", "pydefect, finite-size charge corrections, 13 runs: 2 to 3 s each on 4 vCPUs (AMD EPYC), summing to 28 s.", "Its runs, timed or not, include those on the perfect crystal, and any on an element, but not those behind its hull of competing phases."]}}